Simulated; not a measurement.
{"formula": "YZnTe2", "space_group": "Amm2", "property": "optical response and colour of a metal", "method": {"name": "r²SCAN+rVV10", "program": "dft", "known_error": "In our tests on 21 metals, its reflectance near 633 nm missed the measured one by 4 percentage points in the median, but by 19 to 28 in copper, TiN and AuAl₂, and in an earlier test by 38 in VN."}, "notes": ["The spectrum is that of independent particles, without local fields or spin–orbit coupling. The free electrons' damping isn't calculated, but taken as 0.1 eV. The transitions between bands are smeared by 0.1 eV, and their lifetimes, which would smooth peaks and dips, are left out.", "A reflectance is a flat surface's at normal incidence, and the colour is that of its mirror reflection in daylight. They and ε are means over polarisations. The film is free-standing and has that mean ε, and the sunlight is AM1.5G. The sphere is far smaller than the wavelength, and a value for a range is a mean over photon energy.", "The lowest plasmon is taken as the first energy at which ε₁ rises through zero with an ε₂ under 2, or under 5 if that zero is sharp. The strongest peak of energy loss can lie far higher."], "values": {"unscreened_plasma_energy_of_free_electrons_eV": 4.13, "least_unscreened_plasma_energy_over_polarisations_eV": 1.06, "polarisation_of_plasmon_and_onset": "along b", "lowest_plasmon_eV": 1.32, "interband_onset_eV": 1.36, "width_of_clear_window_above_plasmon_eV": 0.04, "reflectance_percent": {"450 nm": 37, "550 nm": 35, "633 nm": 33, "650 nm": 33}, "permittivity_at_633_nm": {"ε1": 11, "ε2": 6.7}, "interband_ε2": {"0.5 eV": 0.0, "0.75 eV": 0.0, "1 eV": 0.02, "1.25 eV": 0.31, "1.5 eV": 2.3, "2 eV": 7.2, "3 eV": 12, "5 eV": 11}, "colour_CIELAB": {"L*": 65, "a*": 1, "b*": -2, "C*": 3}, "sunlight_absorbed_by_an_opaque_piece_percent": 58, "daylight_through_a_10_nm_film_percent": 42, "width_of_hyperbolic_range_eV": 0.94, "absorption_of_a_small_sphere_in_water_um2_per_um3": {"400 to 700 nm": 9.6, "700 to 1350 nm": 10}, "mean_interband_ε2_from_800_to_2500_nm": 0.42}, "structure": {"cell": {"a": 4.212, "b": 4.074, "c": 12.138}, "sites": [["Y", "2a", 0, 0, 0], ["Zn", "2b", 0.5, 0, 0.1984], ["Te", "2a", 0, 0, 0.694], ["Te", "2b", 0.5, 0, 0.4185]], "relaxed_in": "r²SCAN+rVV10", "starting_structure": "a calculated one from the Alexandria database"}, "ground_state": {"method": "r²SCAN+rVV10", "program": "dft", "energy_above_hull_meV_per_atom": 109, "magnetic_order": "none"}, "notes_on_the_results": {"notes": ["The free electrons' plasma energy is 4.13 eV (4.8 along a, 5.2 along b and 1.1 along c). The plasmon is given for light polarised along b, where the crystal conducts best. With the transitions between bands, the lowest plasmon lies at 1.32 eV, where that polarisation's ε₁ rises through zero and ε₂, with the free electrons' part, is 1.7. By axis, the lowest plasmons are: 1.32 eV along a, 1.32 eV along b and none under 8 eV (a zero at 0.28 eV is too damped) along c.", "Up to 8 eV, the mean ε₂ of the transitions between bands has a local peak of 15 at 3.8 eV. For light polarised along b, the ε₂ of the transitions between bands first reaches 1 at 1.36 eV. It stays under 1 from the plasmon up to 1.36 eV, which is a clear window of 0.04 eV, less than the transitions are smeared by.", "At 633 nm, by axis, ε is 7.6 + 5.6i along a, 6.1 + 6.4i along b and 20 + 8.0i along c. Depending on the polarisation, it reflects 28% along a, 29% along b and 43% along c, a contrast of 14 points by the unrounded values.", "Between 0.5 and 5 eV, a small sphere of it in water absorbs with its most prominent peak at 1.22 eV, where its cross-section for each volume is 47 μm² per μm³ and ε is −3.9 + 1.6i for the polarisation that absorbs most. The sphere's plasmon needs ε₁ near −3.5 and a small ε₂.", "From 0.33 eV to 1.27 eV the crystal is hyperbolic: ε₁ is negative for one polarisation and positive for another, and in both larger in size than ε₂. The loss matters least at 0.83 eV, where ε is −21 + 3.9i along a, −27 + 4.7i along b and 12 + 0.19i along c. Its lower end is set by the positive ε₁, and just beyond it ε is 2.6 + 3.1i along c. Its upper end is set by the negative ε₁, and just beyond it ε is −1.6 + 1.6i along b."]}, "run_times": {"this_property": ["r²SCAN+rVV10 single point with independent-particle optics (4 atoms, 540 k-points, 270-point k-mesh for the optics, 63 bands, k·p interpolation between the k-points): 69 s on 4 vCPUs (Intel Xeon)."]}}